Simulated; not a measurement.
{"formula": "YNi", "space_group": "Pnma", "property": "phonon spectrum", "method": {"name": "harmonic phonons by finite displacements in r²SCAN", "program": "The DFT code for the forces and phonopy 4.13 for the interpolation, with our own scripts for the force constants and sums", "known_error": "In our tests on crystals that r²SCAN makes metals without moments, the entropy at 298 K was typically 2% from the measured one and at worst 13% too low (13 crystals), the highest optical frequency at Γ, without any longitudinal shift, typically 4% and at worst 14% (14), and the zone's boundary wasn't tested."}, "notes": ["The force constants are from frozen waves at 10 distinct wavevectors, on a superlattice that is at least 13 Å across.", "The electrons are smeared by 0.15 eV, which weakens any anomaly that comes from the Fermi surface.", "The sums over the modes are given whether or not the crystal survives to each temperature, and leave out anharmonicity, thermal expansion and the electrons' part.", "The k-points can move a metal's low modes far: in our tests a denser mesh raised one by half in one metal, and made a large imaginary one real in another.", "An instability that the Fermi surface causes between the calculated wavevectors could be missed, as could a weak one to a uniform strain.", "The Debye temperature is that of a Debye spectrum with the same mean frequency, and can lie far from the usual one, which rests on the sound waves.", "The dispersion's lines are in the reciprocal axes of the conventional cell, and run from Γ up to the wave that doubles the primitive cell. A point with * is interpolated, which is least sure for the lowest branches, and can make a real mode imaginary.", "Wavevectors q are in the reciprocal axes of the conventional cell."], "values": {"has_imaginary_modes": false, "highest_frequency_cm-1": 194, "optical_frequencies_at_gamma_cm-1": [92, 92, 93, 95, 102, 130, 132, 132, 133, 133, 140, 141, 144, 145, 147, 159, 168, 172, 182, 185, 185], "frequencies_at_zone_boundary_cm-1": {"q = (1/2, 0, 0)": [47, 47, 48, 48, 87, 87, 103, 103, 126, 126, 132, 132, 135, 135, 143, 143, 147, 147, 163, 163, 180, 180, 185, 185], "q = (0, 0, 1/2)": [62, 62, 69, 69, 97, 97, 113, 113, 116, 116, 126, 126, 127, 127, 140, 140, 151, 151, 164, 164, 176, 176, 187, 187], "q = (1/2, 0, 1/2)": [70, 70, 82, 82, 84, 84, 93, 93, 120, 120, 135, 135, 139, 139, 142, 142, 148, 148, 161, 161, 167, 167, 188, 188], "q = (0, 1/2, 1/2)": [75, 75, 98, 98, 100, 100, 104, 104, 111, 111, 120, 120, 124, 124, 135, 135, 161, 161, 163, 163, 178, 178, 192, 192], "q = (1/2, 1/2, 1/2)": [80, 80, 80, 80, 104, 104, 104, 104, 117, 117, 117, 117, 137, 137, 137, 137, 155, 155, 155, 155, 188, 188, 188, 188], "q = (0, 1/2, 0)": [81, 81, 93, 93, 93, 93, 108, 108, 126, 126, 127, 127, 132, 132, 138, 138, 153, 153, 154, 154, 169, 169, 187, 187], "q = (1/2, 1/2, 0)": [82, 82, 82, 82, 104, 104, 104, 104, 130, 130, 130, 130, 137, 137, 137, 137, 150, 150, 150, 150, 181, 181, 181, 181]}, "dispersion_cm-1": {"(ζ, 0, 0)": {"ζ = 0": [0, 0, 0, 92, 92, 93, 95, 102, 130, 132, 132, 133, 133, 140, 141, 144, 145, 147, 159, 168, 172, 182, 185, 185], "ζ = 1/8*": [12, 12, 23, 82, 86, 93, 101, 109, 127, 130, 131, 132, 134, 139, 142, 145, 146, 147, 157, 168, 173, 182, 185, 185], "ζ = 1/4*": [23, 24, 46, 71, 73, 95, 107, 117, 119, 127, 130, 132, 135, 139, 142, 143, 147, 150, 154, 168, 176, 182, 185, 185], "ζ = 3/8*": [35, 35, 59, 60, 68, 97, 106, 107, 123, 128, 128, 133, 135, 137, 141, 144, 147, 148, 158, 166, 179, 181, 185, 185], "ζ = 1/2": [47, 47, 48, 48, 87, 87, 103, 103, 126, 126, 132, 132, 135, 135, 143, 143, 147, 147, 163, 163, 180, 180, 185, 185]}, "(0, ζ, 0)": {"ζ = 0": [0, 0, 0, 92, 92, 93, 95, 102, 130, 132, 132, 133, 133, 140, 141, 144, 145, 147, 159, 168, 172, 182, 185, 185], "ζ = 1/8*": [19, 27, 43, 94, 94, 95, 96, 102, 127, 127, 130, 135, 136, 142, 143, 143, 147, 148, 159, 165, 171, 182, 184, 186], "ζ = 1/4*": [41, 52, 81, 89, 95, 97, 100, 108, 119, 124, 128, 132, 138, 141, 143, 145, 147, 151, 157, 159, 168, 183, 184, 187], "ζ = 3/8*": [67, 74, 81, 89, 103, 106, 108, 113, 118, 118, 126, 127, 134, 137, 138, 145, 148, 153, 154, 161, 162, 180, 185, 186], "ζ = 1/2": [81, 81, 93, 93, 93, 93, 108, 108, 126, 126, 127, 127, 132, 132, 138, 138, 153, 153, 154, 154, 169, 169, 187, 187]}, "(0, 0, ζ)": {"ζ = 0": [0, 0, 0, 92, 92, 93, 95, 102, 130, 132, 132, 133, 133, 140, 141, 144, 145, 147, 159, 168, 172, 182, 185, 185], "ζ = 1/8*": [17, 17, 29, 89, 93, 95, 97, 103, 125, 129, 131, 133, 136, 140, 142, 144, 145, 147, 162, 164, 171, 183, 185, 185], "ζ = 1/4*": [33, 34, 57, 87, 93, 93, 102, 108, 116, 124, 129, 130, 135, 140, 141, 143, 146, 150, 157, 168, 168, 183, 185, 186], "ζ = 3/8*": [48, 52, 71, 84, 89, 95, 105, 113, 114, 124, 124, 126, 131, 136, 140, 141, 148, 153, 157, 166, 172, 180, 186, 187], "ζ = 1/2": [62, 62, 69, 69, 97, 97, 113, 113, 116, 116, 126, 126, 127, 127, 140, 140, 151, 151, 164, 164, 176, 176, 187, 187]}}, "density_of_states": {"bin_width_cm-1": 10, "percent_of_modes": [0, 0, 0, 1, 1, 2, 3, 4, 5, 6, 8, 9, 10, 10, 12, 9, 4, 5, 9, 2]}, "mean_frequency_cm-1": 128, "mean_frequency_by_element_cm-1": {"Y": 124, "Ni": 133}, "debye_temperature_of_the_mean_frequency_K": 246, "widest_gap_cm-1": 0, "zero_point_energy_meV_per_atom": 23.8, "vibrational_free_energy_meV_per_atom": {"50 K": 23, "100 K": 18, "200 K": -5, "298 K": -40, "600 K": -191, "1000 K": -451}, "vibrational_entropy_J_per_K_mol_atoms": {"50 K": 4.5, "100 K": 14.5, "200 K": 29.3, "298 K": 38.8, "600 K": 55.9, "1000 K": 68.6}, "isochoric_heat_capacity_J_per_K_mol_atoms": {"50 K": 9.6, "100 K": 18.8, "200 K": 23.1, "298 K": 24.1, "600 K": 24.7, "1000 K": 24.9}, "isochoric_specific_heat_at_298_K_J_per_g_K": 0.327, "mean_on_site_force_constant_N_per_m": {"Y": 87, "Ni": 66}, "rms_displacement_along_one_axis_at_298_K_Å": {"Y": 0.1, "Ni": 0.11}, "rms_displacement_along_one_axis_at_0_K_Å": {"Y": 0.042, "Ni": 0.05}, "rms_displacement_by_axis_at_298_K_Å": {"Y": {"a": 0.1, "b": 0.105, "c": 0.095}, "Ni": {"a": 0.109, "b": 0.109, "c": 0.112}}}, "structure": {"cell": {"a": 7.184, "b": 4.072, "c": 5.493}, "sites": [["Y", "4c", 0.1803, 0.25, 0.1322], ["Ni", "4c", 0.035, 0.25, 0.6182]], "relaxed_in": "r²SCAN", "starting_structure": "a measured one from the Crystallography Open Database"}, "ground_state": {"method": "r²SCAN", "program": "dft", "energy_above_hull_meV_per_atom": 0, "magnetic_order": "none"}, "notes_on_the_results": {"notes": ["The zone's boundary is listed only where a wave doubles the cell. The softest mode there has 56% of its kinetic energy on Y and 44% on Ni, and moves the atoms mostly along c.", "The spectrum has no gap wider than 6 cm⁻¹."]}, "run_times": {"this_property": ["r²SCAN single point (8 atoms, 576 k-points): 16 s on 4 vCPUs (AMD EPYC).", "r²SCAN single point, 44 runs: from 13 s (8 atoms, 576 k-points) to 6.5 min (32 atoms, 144 k-points) on 16 vCPUs, summing to 88 min.", "phonopy, phonon spectrum and thermal properties from given force constants (8 atoms): 2 s on 4 vCPUs (AMD EPYC).", "phonopy, phonon density of states from given force constants (8 atoms): 2 s on 4 vCPUs (AMD EPYC).", "phonopy, phonon dispersion from given force constants (8 atoms): 2 s on 4 vCPUs (AMD EPYC).", "Together these used 24 vCPU-hours."]}}